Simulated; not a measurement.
{"formula": "ZrTiSe4", "space_group": "C2/m", "property": "spin–orbit splittings at the band edges", "method": {"name": "r²SCAN with spin–orbit coupling", "program": "dft", "known_error": "In our tests on 11 semiconductors with no atom heavier than tellurium, r²SCAN's split-off energies were typically 5% under the measured ones (in Carrier and Wei, arXiv:cond-mat/0403409), while its gaps are usually too narrow, and its spin splittings have had only one test against measurement (Sakano et al., arXiv:1205.3005)."}, "notes": ["The bands, and so the gap, were made self-consistent with spin–orbit coupling, with no atom moved."], "caution": "The crystal's structure or ground state is in some doubt; see the notes after the results.", "structure": {"cell": {"a": 13.792, "b": 3.675, "c": 6.37, "beta": 117.34}, "sites": [["Zr", "2a", 0, 0, 0], ["Ti", "2d", 0, 0.5, 0.5], ["Se", "4i", 0.1242, 0, 0.7784], ["Se", "4i", 0.3725, 0, 0.6942]], "relaxed_in": "r²SCAN+rVV10", "starting_structure": "a calculated one from the Alexandria database"}, "values": {"r²SCAN_gap_without_the_coupling_eV": 0.08, "r²SCAN_gap_with_the_coupling_eV": 0.0}, "ground_state": {"method": "r²SCAN+rVV10", "program": "dft", "energy_above_hull_meV_per_atom": 20, "magnetic_order": "none"}, "notes_on_the_results": {"notes": ["With the coupling any gap is under 0.05 eV in this functional, so there are no band edges to tell of.", "HSE06 with the coupling keeps a gap, of 0.27 eV.", "The remaining notes are on the crystal's structure and ground state.", "In r²SCAN+rVV10, a gap as narrow as this crystal's is often half the real one, or less."]}, "run_times": {"this_property": ["r²SCAN single point, 2 runs (6 atoms): 6 s (60 k-points) and 17 s (648 k-points) on 4 vCPUs (AMD EPYC).", "r²SCAN single point with band energies (6 atoms, 288 k-points, bands at 414 k-points): 11 s on 16 vCPUs (AMD EPYC).", "r²SCAN single point with band energies (6 atoms, 288 k-points, bands at 22 k-points): 11 s on 4 vCPUs (AMD EPYC).", "r²SCAN+SOC single point with band energies (6 atoms, 192 k-points, with a search for the band edges over many further k-points): 14 s on 16 vCPUs (AMD EPYC).", "Together these used 8.9 vCPU-minutes."]}}